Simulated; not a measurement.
{"formula": "Cs2RbSiF7", "space_group": "Cmmm", "property": "refractive index and optical absorption", "method": {"name": "r²SCAN by independent particles, moved to HSE06's gap, without excitons, local fields, phonons or spin–orbit coupling", "program": "dft", "known_error": "In our tests on 54 crystals with direct gaps over 1.2 eV, it missed the refractive index measured below the gap by 3% on average, while Abbe numbers were about a quarter too high, and absorption near the edge was often only half the measured."}, "notes": ["The onsets rest on HSE06's gap, which is too narrow in such halides, and leave out excitons, which lower a real edge and so take back part of that error. In our tests on five, that gap lay from 1.5 eV under the measured edge of absorption to 0.3 above it.", "The remaining notes are on the crystal's structure and ground state.", "The gap of a halide in r²SCAN is typically 25 to 35% too narrow, by our tests."], "structure": {"cell": {"a": 11.428, "b": 11.654, "c": 6.024}, "sites": [["Cs", "4e", 0.25, 0.25, 0], ["Cs", "4j", 0, 0.1936, 0.5], ["Rb", "4h", 0.3062, 0, 0.5], ["Si", "2a", 0, 0, 0], ["Si", "2b", 0.5, 0, 0], ["F", "4f", 0.25, 0.25, 0.5], ["F", "4g", 0.3518, 0, 0], ["F", "4i", 0, 0.1452, 0], ["F", "8n", 0, 0.3977, 0.2012], ["F", "8o", 0.1053, 0, 0.2001]], "relaxed_in": "r²SCAN", "starting_structure": "a calculated one from the Materials Project"}, "values": {"refractive_index_at_long_wavelengths": 1.46, "electronic_permittivity": 2.14, "refractive_index_at_589_nm": 1.47, "birefringence_at_long_wavelengths": 0.005, "birefringence_at_589_nm": 0.006, "abbe_number": 100, "onset_of_direct_absorption_at_1_per_μm_eV": 8.1, "onset_above_band_gap_eV": 0.35, "onset_of_direct_absorption_at_10_per_μm_eV": 9.71, "direct_absorption_at_589_nm_per_μm": 0, "efficiency_of_an_ideal_solar_cell_0.5_μm_thick_by_direct_absorption_percent": 0.0}, "ground_state": {"method": "r²SCAN", "program": "dft", "energy_above_hull_meV_per_atom": 5, "magnetic_order": "none"}, "notes_on_the_results": {"notes": ["Every transition is moved up by 1.15 eV, which makes the least direct gap 7.75 eV, as in HSE06. That is also its band gap.", "The transition across r²SCAN's least direct gap, at Γ, is weak: its Kane energy 2|p|²/m is 0.43 eV, as a mean over polarisations (1.3 along a, 0.00 along b and 0.00 along c). The first transition at that point whose mean Kane energy is 1 eV or more lies 2.17 eV higher.", "Direct absorption that is under 1 per μm, but can still matter in a thick piece, begins at the least direct gap of 7.75 eV.", "Some polarisation reaches 1 per μm at 7.90 eV, and at 8.34 eV all of them do, a spread of 0.44 eV. By axis, it is first reached at 7.90 eV along a, 8.34 eV along b and 7.99 eV along c.", "Up to 15 eV, the mean ε₂, smoothed by 0.1 eV, has a peak of 1.7 at 12.3 eV."]}, "run_times": {"this_property": ["HSE06 single point with band energies (22 atoms, 3×3×3 k-mesh, bands at 5 k-points): 17 s on 16 vCPUs (AMD EPYC).", "r²SCAN single point with independent-particle optics (22 atoms, 48 k-points, 12-point k-mesh for the optics, 171 bands, k·p interpolation between the k-points): 2.4 min on 4 vCPUs (Intel Xeon).", "r²SCAN single point with independent-particle optics (22 atoms, 48 k-points, 1 k-point for the optics, 58 empty bands): 33 s on 4 vCPUs (Intel Xeon).", "Together these used 16 vCPU-minutes."]}}